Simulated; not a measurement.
{"formula": "C11H10N2O2", "space_group": "Cc", "property": "spin–orbit splittings at the band edges", "method": {"name": "r²SCAN with spin–orbit coupling", "program": "dft", "known_error": "In our tests on 11 semiconductors with no atom heavier than tellurium, r²SCAN's split-off energies were typically 5% under the measured ones (in Carrier and Wei, arXiv:cond-mat/0403409), while its gaps are usually too narrow, and its spin splittings have had only one test against measurement (Sakano et al., arXiv:1205.3005)."}, "notes": ["The bands, and so the gap, were made self-consistent with spin–orbit coupling, with no atom moved.", "Coordinates of k are in the reciprocal axes of the conventional cell.", "The remaining notes are on the crystal's structure and ground state.", "In a crystal of molecules, the gap in r²SCAN+rVV10 was typically 35 to 45% narrower than by G₀W₀ in our tests."], "values": {"r²SCAN_gap_without_the_coupling_eV": 3.28, "r²SCAN_gap_with_the_coupling_eV": 3.28, "valence_top_at": "near k = (0.29, 0, 0.31)", "conduction_bottom_at": "Γ", "valence_spin_splitting_meV": 0, "conduction_spin_splitting_meV": 0, "conduction_spin_splitting_coefficient_α_eV_Å": "under 0.05"}, "structure": {"cell": {"a": 8.408, "b": 18.766, "c": 6.94, "beta": 121.6}, "sites": [["C", "4a", 0, 0.0278, 0], ["C", "4a", -0.0133, 0.2083, 0.3874], ["C", "4a", 0.147, 0.4785, 0.3865], ["C", "4a", 0.2524, 0.4605, 0.9226], ["C", "4a", 0.2359, 0.4142, 0.4102], ["C", "4a", 0.2732, 0.0933, 0.1162], ["C", "4a", 0.3081, 0.1246, 0.9621], ["C", "4a", 0.3326, 0.123, 0.3265], ["C", "4a", 0.4021, 0.1899, 0.0177], ["C", "4a", 0.4263, 0.1877, 0.3785], ["C", "4a", 0.4607, 0.222, 0.226], ["H", "4a", -0.0192, 0.1922, 0.2333], ["H", "4a", 0.0307, 0.2269, 0.7706], ["H", "4a", 0.0034, 0.4812, 0.3426], ["H", "4a", 0.1297, 0.2034, 0.5307], ["H", "4a", 0.1923, 0.4078, 0.9057], ["H", "4a", 0.1635, 0.3638, 0.384], ["H", "4a", 0.2547, 0.1006, 0.7973], ["H", "4a", 0.302, 0.0964, 0.442], ["H", "4a", 0.3943, 0.3253, 0.9143], ["H", "4a", 0.4729, 0.2123, 0.5406], ["O", "4a", 0.1814, 0.0278, 0.0597], ["O", "4a", 0.4262, 0.219, 0.8557], ["N", "4a", 0.4306, 0.4627, 0.9804], ["N", "4a", 0.4137, 0.4102, 0.4662]], "relaxed_in": "r²SCAN+rVV10", "starting_structure": "a measured one from the Crystallography Open Database"}, "ground_state": {"method": "r²SCAN+rVV10", "program": "dft", "energy_above_hull_meV_per_atom": 258, "magnetic_order": "none"}, "notes_on_the_results": {"notes": ["Without the coupling, neither edge is a threefold level that lies clear of the other bands, so no split-off energy is given.", "Spins at the valence edge: the band's two branches lie within 1 meV of each other. The edge is a valley away from the k-points at which time reversal makes them meet, so it has no linear coefficient.", "Spins at the conduction edge: the band's two branches lie within 1 meV of each other. Near Γ they have no splitting that is linear in k, or one with a coefficient under 0.05 eV Å.", "The remaining notes are on the crystal's structure and ground state.", "Its volume ends 7% smaller than in the measured structure from which it began. The calculation leaves out thermal and zero-point expansion."]}, "run_times": {"this_property": ["r²SCAN single point (50 atoms, 20 k-points): 34 s on 4 vCPUs (Intel Xeon).", "r²SCAN single point (50 atoms, 90 k-points): 23 s on 16 vCPUs (Intel Xeon).", "r²SCAN single point with band energies, 2 runs (50 atoms, 20 k-points): 17 s (bands at 68 k-points) and 18 s (bands at 25 k-points) on 16 vCPUs.", "r²SCAN+SOC single point with band energies (50 atoms, 20 k-points, with a search for the band edges over many further k-points): 98 s on 16 vCPUs (Intel Xeon).", "Together these used 44 vCPU-minutes."]}}